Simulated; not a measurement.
{"formula": "ScHf4Zn5", "space_group": "P4/mmm", "property": "plasma frequency and Fermi velocity", "method": {"name": "r²SCAN", "program": "The DFT code and BoltzTraP2 26.3.1", "known_error": "In our tests on 28 metals, its plasma frequencies missed the measured ones by 13% in the median and were mostly too high, most of all in the magnets Fe and FeSn, at 1.7 and 2.6 times the measured."}, "notes": ["BoltzTraP2 interpolated the bands from 768 irreducible k-points. The sums over the Fermi surface are at 300 K, without spin–orbit coupling. The plasma frequency is Drude's, unscreened. All electrons are taken to have one mean free path λ, which isn't calculated. Correlations that make electrons heavier are left out."], "structure": {"cell": {"a": 3.284, "c": 16.478}, "sites": [["Sc", "1a", 0, 0, 0], ["Hf", "2g", 0, 0, 0.2015], ["Hf", "2g", 0, 0, 0.4007], ["Zn", "1d", 0.5, 0.5, 0.5], ["Zn", "2h", 0.5, 0.5, 0.1015], ["Zn", "2h", 0.5, 0.5, 0.3013]], "relaxed_in": "r²SCAN", "starting_structure": "a calculated one from the Alexandria database"}, "values": {"plasma_frequency_eV": 2.75, "rms_fermi_velocity_1e5_m_per_s": 3.36, "resistivity_times_mean_free_path_1e-16_ohm_m2": 25.3, "lowest_plasma_frequency_eV": 2.23, "highest_plasma_frequency_eV": 2.97, "resistivity_times_mean_free_path_along_best_axis_1e-16_ohm_m2": 21.3, "resistivity_times_mean_free_path_along_worst_axis_1e-16_ohm_m2": 40.8}, "ground_state": {"method": "r²SCAN", "program": "dft", "energy_above_hull_meV_per_atom": 16, "magnetic_order": "none"}, "notes_on_the_results": {"notes": ["The plasma frequency is 2.97 eV in the ab plane and 2.23 along c, with a root mean square of 2.75. On their own k-mesh, these sums have 0.46 states per eV and atom at the Fermi level.", "The resistivity times λ is 21.3 × 10⁻¹⁶ Ω m² in the ab plane and 40.8 along c, with a harmonic mean of 25.3."]}, "run_times": {"this_property": ["r²SCAN single point with band energies (10 atoms, 288 k-points, bands at 56 k-points): 20 s on 4 vCPUs (AMD EPYC).", "r²SCAN single point with band energies, 6 runs (10 atoms, 288 k-points): from 11 s (bands at 128 k-points) to 25 s (bands at 320 k-points) on 16 vCPUs (AMD EPYC), summing to 1.9 min.", "BoltzTraP2, band interpolation and Boltzmann transport, 4 runs (10 atoms, 7 bands): from 4 s (56 irreducible k-points) to 9 s (768 irreducible k-points) on 4 vCPUs (AMD EPYC), summing to 22 s.", "Together these used 34 vCPU-minutes."]}}